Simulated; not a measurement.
{"formula": "C5HF4N", "space_group": "Pnma", "property": "band gap", "method": {"name": "HSE06, without phonons or spin–orbit coupling, but for the values that name the coupling", "program": "dft", "known_error": "In our tests on crystals of molecules or rare-gas atoms, HSE06's gap was 2 to 4.6 eV narrower than our G₀W₀'s and 3.8 narrower than one measured band gap, though 0.3 above one edge of absorption."}, "structure": {"cell": {"a": 6.477, "b": 7.571, "c": 9.935}, "sites": [["C", "4c", 0.2082, 0.25, 0.0119], ["C", "8d", 0.1048, 0.602, 0.3389], ["C", "8d", 0.2286, 0.5943, 0.4525], ["H", "4c", 0.1115, 0.25, 0.1005], ["N", "4c", 0.4563, 0.25, 0.7842], ["F", "8d", 0.0396, 0.0481, 0.2821], ["F", "8d", 0.215, 0.562, 1.0031]], "relaxed_in": "r²SCAN+rVV10", "starting_structure": "a measured one from the Crystallography Open Database"}, "values": {"band_gap_eV": 4.89, "gap_type": "direct", "valence_top_at": "Γ", "conduction_bottom_at": "Γ", "least_direct_gap_eV": 4.89, "band_gap_with_spin_orbit_eV": 4.89}, "ground_state": {"method": "r²SCAN+rVV10", "program": "dft", "energy_above_hull_meV_per_atom": 287, "band_gap_eV": 3.94, "magnetic_order": "none"}, "notes_on_the_results": {"notes": ["Spin–orbit coupling doesn't change the gap in r²SCAN on this structure, and so is taken not to change HSE06's.", "The remaining notes are on the crystal's structure and ground state.", "Its volume ends 7% smaller than in the measured structure from which it began. The calculation leaves out thermal and zero-point expansion."]}, "run_times": {"this_property": ["HSE06 single point with band energies (44 atoms, 12 k-points, bands at 6 k-points): 19 s on 16 vCPUs (AMD EPYC).", "r²SCAN single point (44 atoms, 24 k-points): 12 s on 4 vCPUs (AMD EPYC).", "r²SCAN single point (44 atoms, 80 k-points): 11 s on 16 vCPUs (AMD EPYC).", "r²SCAN single point with band energies, 2 runs (44 atoms, 24 k-points): 7 s (bands at 4 k-points) and 14 s (bands at 57 k-points) on 16 vCPUs (AMD EPYC).", "r²SCAN+SOC single point with band energies (44 atoms, 24 k-points, with a search for the band edges over many further k-points): 19 s on 16 vCPUs (AMD EPYC).", "Together these used 19 vCPU-minutes.", "Of these, the runs added for a study of the band edges with spin–orbit coupling (methods run: r²SCAN, r²SCAN+SOC) used 14 vCPU-minutes.", "A calculation may also rest on runs that weren't added for it."]}}